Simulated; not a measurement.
{"formula": "C24H28B2N4Ni", "space_group": "P-1", "property": "refractive index and optical absorption", "method": {"name": "r²SCAN+rVV10 by independent particles, moved to HSE06's gap, without excitons, local fields, phonons or spin–orbit coupling", "program": "dft", "known_error": "In our tests on three crystals of molecules or rare-gas atoms the refractive index was 6 to 9% too high, partly because their relaxed cells are denser than the measured ones."}, "notes": ["The onsets rest on HSE06's gap, which is too narrow in such crystals, and leave out excitons, which lower a real edge and so take back much of that error, or reverse it. In our two tests, that gap lay 0.3 and 0.4 eV above the measured edge of absorption.", "Coordinates of k are in the reciprocal axes of the conventional cell.", "The remaining notes are on the crystal's structure and ground state.", "In a crystal of molecules, the gap in r²SCAN+rVV10 was typically 35 to 45% narrower than by G₀W₀ in our tests."], "structure": {"cell": {"a": 7.461, "b": 8.663, "c": 9.251, "alpha": 115.77, "beta": 96.73, "gamma": 94.29}, "sites": [["N", "2i", 0.104, 0.1269, 0.2212], ["N", "2i", 0.2056, 0.8828, 0.9624], ["H", "2i", 0.0821, 0.3981, 0.9324], ["H", "2i", 0.0672, 0.3599, 0.2179], ["H", "2i", 0.1343, 0.2109, 0.9499], ["H", "2i", 0.1465, 0.2248, 0.7674], ["H", "2i", 0.1604, 0.7654, 0.4183], ["H", "2i", 0.2131, 0.5395, 0.5055], ["H", "2i", 0.2332, 0.6064, 0.2491], ["H", "2i", 0.2451, 0.9437, 0.7746], ["H", "2i", 0.2855, 0.0664, 0.5362], ["H", "2i", 0.3215, 0.388, 0.6704], ["H", "2i", 0.3802, 0.7997, 0.3756], ["H", "2i", 0.3921, 0.3756, 0.1319], ["H", "2i", 0.4463, 0.6463, 0.0944], ["H", "2i", 0.5075, 0.7804, 0.7049], ["Ni", "1a", 0, 0, 0], ["B", "2i", 0.1474, 0.8292, 0.2055], ["C", "2i", 0.0672, 0.2564, 0.8663], ["C", "2i", 0.12, 0.3008, 0.2929], ["C", "2i", 0.1627, 0.0387, 0.3041], ["C", "2i", 0.1999, 0.3998, 0.4535], ["C", "2i", 0.2398, 0.1354, 0.4683], ["C", "2i", 0.2376, 0.7467, 0.3192], ["C", "2i", 0.2567, 0.8039, 0.0562], ["C", "2i", 0.2601, 0.3147, 0.5433], ["C", "2i", 0.2944, 0.8748, 0.8414], ["C", "2i", 0.4039, 0.71, 0.0206], ["C", "2i", 0.4399, 0.7837, 0.8034], ["C", "2i", 0.4947, 0.6982, 0.8946]], "relaxed_in": "r²SCAN+rVV10", "starting_structure": "a measured one from the Crystallography Open Database"}, "values": {"refractive_index_at_long_wavelengths": 1.75, "electronic_permittivity": 3.07, "refractive_index_at_589_nm": 1.79, "refractive_index_at_589_nm_by_polarisation": {"at 35° from a": 1.67, "at 51° from c": 1.82, "at 38° from b": 1.87}, "birefringence_at_long_wavelengths": 0.183, "birefringence_at_589_nm": 0.197, "abbe_number": 30, "onset_of_direct_absorption_at_1_per_μm_eV": 4.18, "onset_above_band_gap_eV": 0.08, "onset_of_direct_absorption_at_10_per_μm_eV": 4.89, "direct_absorption_at_589_nm_per_μm": 0, "efficiency_of_an_ideal_solar_cell_0.5_μm_thick_by_direct_absorption_percent": 0.0}, "ground_state": {"method": "r²SCAN+rVV10", "program": "dft", "energy_above_hull_meV_per_atom": 212, "magnetic_order": "none"}, "notes_on_the_results": {"notes": ["Every transition is moved up by 1.84 eV, which makes the least direct gap 4.13 eV, as in HSE06. The band gap in HSE06 is 4.10 eV, and without phonons nothing is absorbed between the two.", "The transition across r²SCAN+rVV10's least direct gap, at the zone-boundary point k = (0.5, 0, −0.5), is weak: its Kane energy 2|p|²/m is 0.04 eV, as a mean over polarisations. The first transition at that point whose mean Kane energy is 1 eV or more lies 2.19 eV higher.", "Some polarisation reaches 1 per μm at 4.13 eV, and each has done so by 4.83 eV. But they don't all reach it at once until 5.37 eV.", "Up to 11 eV, the mean ε₂, smoothed by 0.1 eV, has peaks of 1.0 at 5.0 eV, 3.6 at 6.4 eV, 4.5 at 7.1 eV and 3.3 at 7.8 eV.", "The remaining notes are on the crystal's structure and ground state.", "Its volume ends 7% smaller than in the measured structure from which it began. The calculation leaves out thermal and zero-point expansion."]}, "run_times": {"this_property": ["HSE06 single point with band energies (59 atoms, 3×3×3 k-mesh, bands at 7 k-points): 25 s on 32 vCPUs (AMD EPYC).", "r²SCAN+rVV10 single point with independent-particle optics (59 atoms, 36 k-points, 223 bands, k·p interpolation between the k-points): 47 s on 16 vCPUs (Intel Xeon).", "r²SCAN+rVV10 single point with independent-particle optics (59 atoms, 36 k-points, 1 k-point for the optics, 80 empty bands): 31 s on 16 vCPUs (AMD EPYC).", "Together these used 34 vCPU-minutes."]}}